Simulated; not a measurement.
{"formula": "LaMg2Ag2In2", "space_group": "R-3m", "property": "optical response and colour of a metal", "method": {"name": "r²SCAN", "program": "dft", "known_error": "In our tests on 21 metals, its reflectance near 633 nm missed the measured one by 4 percentage points in the median, but by 19 to 28 in copper, TiN and AuAl₂, and in an earlier test by 38 in VN."}, "notes": ["The spectrum is that of independent particles, without local fields or spin–orbit coupling. The free electrons' damping isn't calculated, but taken as 0.1 eV. The transitions between bands are smeared by 0.1 eV, and their lifetimes, which would smooth peaks and dips, are left out.", "A reflectance is a flat surface's at normal incidence, and the colour is that of its mirror reflection in daylight. They and ε are means over polarisations. The film is free-standing and has that mean ε, and the sunlight is AM1.5G. The sphere is far smaller than the wavelength, and a value for a range is a mean over photon energy. The dip is the lowest clear local minimum from 390 to 750 nm, and its place is only rough.", "r²SCAN puts the filled d bands of Ag too high, so any transitions from them begin too low, in a true metal by some tenths of an eV. r²SCAN misplaces the f levels of La, so the transitions from or to them are unreliable.", "The lowest plasmon is taken as the first energy at which ε₁ rises through zero with an ε₂ under 2, or under 5 if that zero is sharp. The strongest peak of energy loss can lie far higher. Over 8 eV ε₁ often grazes zero, so the plasmon can be many eV wide, and another zero could have counted. Its energy hasn't been tested against measurement."], "values": {"unscreened_plasma_energy_of_free_electrons_eV": 4.73, "least_unscreened_plasma_energy_over_polarisations_eV": 3.92, "polarisation_of_plasmon_and_onset": "across c", "lowest_plasmon_eV": 11.13, "interband_onset_eV": null, "reflectance_percent": {"450 nm": 49, "550 nm": 52, "633 nm": 50, "650 nm": 50}, "permittivity_at_633_nm": {"ε1": 0.6, "ε2": 17}, "dip_in_reflectance": {"wavelength_nm": 720, "reflectance_percent": 47}, "interband_ε2": {"0.5 eV": 53, "0.75 eV": 42, "1 eV": 24, "1.25 eV": 15, "1.5 eV": 14, "2 eV": 17, "3 eV": 14, "5 eV": 4.3}, "colour_CIELAB": {"L*": 77, "a*": -2, "b*": 2, "C*": 2}, "sunlight_absorbed_by_an_opaque_piece_percent": 41, "daylight_through_a_10_nm_film_percent": 27, "width_of_hyperbolic_range_eV": 0.0, "absorption_of_a_small_sphere_in_water_um2_per_um3": {"400 to 700 nm": 17, "700 to 1350 nm": 7.9}, "mean_interband_ε2_from_800_to_2500_nm": 28}, "structure": {"cell": {"a": 4.694, "c": 25.881}, "sites": [["La", "3a", 0, 0, 0], ["Mg", "6c", 0, 0, 0.1384], ["Ag", "6c", 0, 0, 0.4402], ["In", "6c", 0, 0, 0.2572]], "relaxed_in": "r²SCAN", "starting_structure": "a calculated one from the Alexandria database"}, "ground_state": {"method": "r²SCAN", "program": "dft", "energy_above_hull_meV_per_atom": 72, "magnetic_order": "none"}, "notes_on_the_results": {"notes": ["The free electrons' plasma energy is 4.73 eV (5.1 across c and 3.9 along c). The plasmon is given for light polarised across c, where the crystal conducts best. That polarisation's ε₁ first rises through zero at 1.71 eV, but with an ε₂ of 15 that is too damped to count as a plasmon. The lowest zero that is sharp, or has little loss, is the plasmon at 11.13 eV.", "Up to 8 eV, the mean ε₂ of the transitions between bands has a local peak of 17 at 2.0 eV. For light polarised across c, the ε₂ of the transitions between bands is already over 1 at 0.3 eV, the lowest energy that is looked at, so no onset is given. A clear window, in which it stays under 1 just above the plasmon, is looked for only where the plasmon lies under 5 eV.", "At 633 nm, by axis, ε is −0.28 + 18i across c and 2.4 + 15i along c. Depending on the polarisation, it reflects 52% across c and 46% along c, a contrast of 6 points.", "The absorption of a small sphere of it in water has no strong, clear peak between 0.5 and 5 eV, but rises to 99 μm² per μm³ by 5 eV. The sphere's plasmon needs ε₁ near −3.5 and a small ε₂.", "From 1.94 eV to 3.15 eV, ε₁ is negative for one polarisation and positive for another. But to count as hyperbolic it has to be larger in size than ε₂ in both, and no such range is 0.05 eV wide. Within that stretch it comes nearest at 2.93 eV, where ε is −3.6 + 14i across c and 3.4 + 14i along c."]}, "run_times": {"this_property": ["r²SCAN single point with independent-particle optics (7 atoms, 400 k-points, 108 bands, k·p interpolation between the k-points): 80 s on 4 vCPUs (Intel Xeon)."]}}